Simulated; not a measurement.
{"formula": "Y6RhAs2", "space_group": "P-62m", "property": "Bader charges", "method": {"name": "r²SCAN+rVV10, with Bader's analysis of the density", "program": "our DFT code", "known_error": "In our tests on over 100 crystals, our DFT code's and VASP's mean charges of an element differed by 0.01 e in the median, and by about 0.3 e at most, in perchlorates, where our DFT code's match a calculation with all the electrons."}, "notes": ["A Bader charge is not an oxidation state: in a salt it's usually smaller, and in an alloy it also counts how the atoms share the space.", "Our own script averages the atoms' charges, and gives any maximum of the density on a bond between two like atoms of a non-metal or metalloid to those atoms.", "Electrons between the atoms, as in an electride, count as an atom's unless the density has a maximum there.", "The remaining notes are on the crystal's structure and ground state.", "r²SCAN+rVV10 can give a metal moments that are too large, or that the real one lacks, and can choose the wrong order."], "structure": {"cell": {"a": 7.964, "c": 4.063}, "sites": [["Y", "3f", 0.4096, 0, 0], ["Y", "3g", 0.7509, 0, 0.5], ["Rh", "1a", 0, 0, 0], ["As", "2d", "1/3", "2/3", 0.5]], "relaxed_in": "r²SCAN+rVV10", "starting_structure": "a calculated one from the Alexandria database"}, "values": {"mean_charges_e": {"Y": 1.26, "Rh": -3.25, "As": -2.16}, "mean_basin_volumes_Å3": {"Y": 19.3, "Rh": 37.9, "As": 34.8}}, "ground_state": {"method": "r²SCAN+rVV10", "program": "our DFT code", "energy_above_hull_meV_per_atom": 86, "magnetic_order": "ferromagnetic"}, "run_times": {"this_property": ["Our DFT code, r²SCAN+rVV10 single point with Bader charges, 2 runs (9 atoms, 576 k-points, spin-polarised): 54 to 90 s each on 16 vCPUs (AMD EPYC)."]}}